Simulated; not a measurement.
{"formula": "Zn2FeV3O11", "space_group": "P-1", "property": "effective masses", "method": {"name": "r²SCAN+U without spin–orbit coupling or phonons, as the bare bands' conductivity masses, averaged over each edge's carriers at 300 K", "program": "The DFT code and BoltzTraP2 26.3.1"}, "notes": ["A carrier's mass is the harmonic mean over directions.", "The distance to the next band is the least at one k-point, among the states within 0.1 eV of the edge.", "The moments are held in their order, which a real crystal may have lost at 300 K. Another order, even of nearly the same energy, can halve or double a heavy mass.", "Values are capped at 50 mₑ. A heavier mass is only rough, and the interpolation's noise can make it far too light.", "These masses can depend strongly on the U, and with the same U two codes differed by a quarter in one of our tests. Real carriers in such a crystal may hop as small polarons, which are left out.", "The remaining notes are on the crystal's structure and ground state.", "In our tests on oxides, the gap in r²SCAN with a U missed measured ones by 0.5 eV on average, and was about as often too wide as too narrow.", "r²SCAN+U can choose the wrong magnetic order, or give one to a crystal that really has none."], "caution": "Some of these results are doubtful; see the notes after them.", "values": {"electron_mass_mₑ": 39, "electron_masses_by_direction_mₑ": {"along b": 15, "at 14° from a": "over 50", "at 8° from the normal to the ab plane": "over 50"}, "electron_density_of_states_mass_mₑ": 15, "effective_density_of_conduction_states_at_300_K_per_cm3": 1.5e+21, "distance_to_the_next_conduction_band_of_its_spin_eV": 0.02, "hole_mass_mₑ": 13, "hole_masses_by_direction_mₑ": {"at 7° from [01−1]": 5.5, "at 30° from [1−1−1]": 27, "at 10° from the normal to the bc plane": "over 50"}, "hole_density_of_states_mass_mₑ": 10, "effective_density_of_valence_states_at_300_K_per_cm3": 8.1e+20, "distance_to_the_next_valence_band_of_its_spin_eV": 0.01}, "structure": {"cell": {"a": 6.5, "b": 6.819, "c": 9.881, "alpha": 97.74, "beta": 102.25, "gamma": 100.97}, "sites": [["Zn", "2i", 0.1767, 0.3784, 0.3355], ["Zn", "2i", 0.2137, 0.9932, 0.7182], ["Fe", "2i", 0.3062, 0.3231, 0.9967], ["V", "2i", 0.2492, 0.8242, 0.0243], ["V", "2i", 0.3034, 0.9257, 0.384], ["V", "2i", 0.3243, 0.5132, 0.7089], ["O", "2i", 0.0135, 0.2826, 1.0069], ["O", "2i", 0.1107, 0.0647, 0.3493], ["O", "2i", 0.152, 0.6802, 0.7199], ["O", "2i", 0.1916, 0.6846, 0.356], ["O", "2i", 0.2548, 0.2995, 0.783], ["O", "2i", 0.287, 0.0268, 0.936], ["O", "2i", 0.3038, 0.4291, 0.5423], ["O", "2i", 0.3509, 0.9239, 0.1945], ["O", "2i", 0.3749, 0.6234, 0.9862], ["O", "2i", 0.3861, 0.9908, 0.5776], ["O", "2i", 0.3958, 0.3735, 0.2153]], "relaxed_in": "r²SCAN+U (U = 2.5 eV on Fe and 1 eV on V)", "starting_structure": "a calculated one from the Materials Project"}, "ground_state": {"method": "r²SCAN+U", "program": "dft", "energy_above_hull_meV_per_atom": 4, "magnetic_order": "antiferromagnetic"}, "notes_on_the_results": {"notes": ["Electrons: 14.6 mₑ along b, 190 at 14° from a and 480 at 8° from the normal to the ab plane, with a harmonic mean of 39.5. Their density-of-states mass, with all bands and valleys, is 15.1 mₑ. At the edge's own wavevector, the next band of its spin lies 0.05 eV higher. Among the states within 0.1 eV of the edge, that vertical distance falls to about 0.02 eV.", "Holes: 5.45 mₑ at 7° from [01−1], 26.9 at 30° from [1−1−1] and 55 at 10° from the normal to the bc plane, with a harmonic mean of 12.5. Their density-of-states mass, with all bands and valleys, is 10.1 mₑ. At the edge's own wavevector, the next band of its spin lies 0.06 eV lower. Among the states within 0.1 eV of the edge, that vertical distance falls to about 0.01 eV.", "The magnetic cell is twice as large as the crystal's primitive cell. That folds the bands, so the next band can be the same one, brought from another wavevector.", "A check of the slopes at some points suggests that the interpolation makes the holes about 10% too heavy."], "on_the_method": {"known_error": "We have no test on magnets or on bands as narrow as its electrons' and holes', whose masses depend strongly on the functional and the U, and whose real carriers often hop as small polarons."}}, "run_times": {"this_property": ["r²SCAN+U single point with band energies, 10 runs (68 atoms, 60 k-points, spin-polarised): from 97 s (bands at 1 k-point) to 5.6 min (bands at 108 k-points) on 16 vCPUs (AMD EPYC), summing to 43 min.", "BoltzTraP2, band interpolation and Boltzmann transport (68 atoms, 36 bands, 285 irreducible k-points): 10 s on 4 vCPUs (AMD EPYC).", "Together these used 11 vCPU-hours."]}}